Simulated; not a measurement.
{"formula": "MgCdSe2", "space_group": "P-4m2", "property": "point defect", "of": {"defect": "Mg on Cd's site"}, "method": {"name": "HSE06 supercell at one k-point, with the atoms held where r²SCAN+rVV10 left them after a search in PBEsol, and corrected for its size", "program": "VASP 6.6.1, with our DFT code for the band gap and the permittivities, and pydefect 0.10.1 for the correction", "known_error": "This sort of defect wasn't checked systematically, but donors' levels deeper than 0.1 eV were 0.3 eV from measured ones on average, and anion vacancies' 0.5 eV."}, "notes": ["Charges from +2 to −2 were calculated, in a supercell of 48 atoms whose images lie 11.3 Å apart. There, at one k-point, VASP relaxed 13 defect structures with PBEsol, and then, with r²SCAN+rVV10, the best at each charge that the defect held. A relaxation stops, often at its first step in the second functional, once it is predicted to gain under 4 meV more in the first or 8 meV in the second, and that gain is counted. One that runs out of steps may have up to 50 meV left. The size correction (after Kumagai and Oba) uses a static permittivity of 7.9 to 8.1 by axis.", "VASP then ran HSE06 on one of the defect's structures and on the perfect cell, with the atoms held. Those are the states that were stable in r²SCAN or might become so, and the hybrid hasn't tested any other charge. The valence-band top is the perfect cell's highest level, moved by r²SCAN's step from its k-point to the true top, and the gap of 2.5 eV is HSE06's by our DFT code.", "An electron that might trap itself beside it wasn't sought. Places off the site weren't searched at a charge of 0, and so small an ion may lie lower at one. Only the nearest neighbours are listed, so longer bonds may be left out.", "The remaining notes are on the crystal's structure and ground state.", "The gap in r²SCAN+rVV10 is typically 20 to 30% too narrow, by our tests."], "caution": "Some of these results are doubtful; see the notes after them.", "values": {"host_band_gap_eV": 2.49, "stable_charges": [0], "transition_levels": []}, "structure": {"cell": {"a": 4.259, "c": 5.991}, "sites": [["Mg", "1a", 0, 0, 0], ["Cd", "1c", 0.5, 0.5, 0.5], ["Se", "2g", 0, 0.5, 0.2388]], "relaxed_in": "r²SCAN+rVV10", "starting_structure": "a calculated one, made by putting other elements into a structure from the Materials Project or the Crystallography Open Database and relaxing it with the learned potential PET-OMat"}, "ground_state": {"method": "r²SCAN+rVV10", "program": "our DFT code", "energy_above_hull_meV_per_atom": 14, "magnetic_order": "none"}, "notes_on_the_results": {"notes": ["The defect is neutral at every Fermi level, with no level found in the gap. No positive state was found to be stable in the gap. No negative state was found to be stable in the gap.", "Counting from the valence-band top, the study from r²SCAN+rVV10's energies, in the same gap, has no level in the gap.", "At a charge of 0, it has 4 Se at 2.59 Å, where Cd had 4 Se at 2.64 Å.", "HSE06 often makes so wide a gap too narrow, by a few tenths of an eV or, in the widest, by over 2 eV, so levels may lie further from one edge or both than is given, and one just inside the true gap may be missed."]}, "run_times": {"this_property": ["Our DFT code, r²SCAN single point, 2 runs (4 atoms): 3 s (96 k-points) and 7 s (360 k-points) on 4 vCPUs (Intel Xeon).", "Our DFT code, r²SCAN single point with band energies, 3 runs (4 atoms): from 4 s (96 k-points, bands at 3 k-points) to 7 s (96 k-points, bands at 78 k-points) on 4 vCPUs (Intel Xeon), summing to 16 s.", "Our DFT code, HSE06 single point (4 atoms, 108 k-points): 14 s on 16 vCPUs (Intel Xeon).", "Our DFT code, r²SCAN DFPT Γ-point phonons, permittivity and Born charges with their ground state (4 atoms, 150 k-points, 600-point k-mesh for the field's response in a reduced basis): 3.1 min on 4 vCPUs (Intel Xeon).", "pydefect, finite-size charge corrections, 16 runs: 2 to 3 s each on 4 vCPUs, summing to 38 s.", "Its runs, timed or not, include those on the perfect crystal, and the semilocal search for the defect's structures."]}}